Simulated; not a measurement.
{"formula": "Sr7CaMnTi7O24", "space_group": "R3m", "property": "effective masses", "method": {"name": "r²SCAN+U without spin–orbit coupling or phonons, as the bare bands' conductivity masses, averaged over each edge's carriers at 300 K", "program": "The DFT code and BoltzTraP2 26.3.1", "known_error": "We have no test on magnets, whose masses depend strongly on the functional and the U."}, "notes": ["A carrier's mass is the harmonic mean over directions.", "The distance to the next band is the least at one k-point, among the states within 0.1 eV of the edge.", "The moments are held in their order, which a real crystal may have lost at 300 K. Another order, even of nearly the same energy, can halve or double a heavy mass.", "The calculated cell is nearly 16 copies of a smaller one. That folds the bands, so the next band can be the same one, brought from another wavevector.", "These masses can depend strongly on the U, and with the same U two codes differed by a quarter in one of our tests. Real carriers in such a crystal may hop as small polarons, which are left out.", "The remaining notes are on the crystal's structure and ground state.", "In our tests on oxides, the gap in r²SCAN with a U missed measured ones by 0.5 eV on average, and was about as often too wide as too narrow.", "r²SCAN+U can choose the wrong magnetic order, or give one to a crystal that really has none."], "caution": "The crystal's structure or ground state is in some doubt; see the notes after the results.", "values": {"electron_mass_mₑ": 1.7, "electron_masses_by_direction_mₑ": {"in the ab plane": 1.7, "along c": 1.6}, "electron_density_of_states_mass_mₑ": 4.7, "effective_density_of_conduction_states_at_300_K_per_cm3": 2.5e+20, "distance_to_the_next_conduction_band_of_its_spin_eV": 0.0, "hole_mass_mₑ": 1.9, "hole_masses_by_direction_mₑ": {"in the ab plane": 1.9, "along c": 1.9}, "hole_density_of_states_mass_mₑ": 5.3, "effective_density_of_valence_states_at_300_K_per_cm3": 3.1e+20, "distance_to_the_next_valence_band_of_its_spin_eV": 0.0}, "structure": {"cell": {"a": 11.001, "c": 13.478}, "sites": [["Sr", "3a", 0, 0, 0], ["Sr", "9b", 0.1661, 0.8339, 0.3315], ["Sr", "9b", 0.1675, 0.8325, 0.8326], ["Ca", "3a", 0, 0, 0.49], ["Mn", "3a", 0, 0, 0.2496], ["Ti", "3a", 0, 0, 0.7471], ["Ti", "9b", 0.1661, 0.8339, 0.5813], ["Ti", "9b", 0.1669, 0.8331, 0.0821], ["O", "9b", 0.0821, 0.9179, 0.1683], ["O", "9b", 0.0834, 0.9166, 0.6668], ["O", "9b", 0.2496, 0.7504, 0.5004], ["O", "9b", 0.2525, 0.7475, 1.0003], ["O", "18c", 0.0007, 0.2514, 1.0002], ["O", "18c", 0.0858, 0.4187, 0.1665]], "relaxed_in": "r²SCAN+U (U = 1.7 eV on Mn and 1.4 eV on Ti)", "starting_structure": "a calculated one from the Materials Project"}, "ground_state": {"method": "r²SCAN+U", "program": "dft", "energy_above_hull_meV_per_atom": 10, "magnetic_order": "antiferromagnetic"}, "notes_on_the_results": {"notes": ["Two bands of one spin meet at the conduction bottom, to within 5 meV.", "Three bands of one spin meet at the valence top, to within 5 meV.", "The remaining notes are on the crystal's structure and ground state.", "In rougher runs, whose k-points may differ, another magnetic order lies only 2.0 meV per Mn above the one that is given, and has a gap in r²SCAN+U that is about 0.4 eV narrower."]}, "run_times": {"this_property": ["r²SCAN+U single point with band energies, 11 runs (80 atoms, 50 k-points, spin-polarised): from 2.0 min (bands at 13 k-points) to 10 min (bands at 104 k-points) on 16 vCPUs (AMD EPYC), summing to 88 min.", "BoltzTraP2, band interpolation and Boltzmann transport (80 atoms, 40 bands, 389 irreducible k-points): 10 s on 4 vCPUs (Intel Xeon).", "Together these used 23 vCPU-hours."]}}